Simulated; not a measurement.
{"property": "capture of carriers at a defect's level", "host": "Hf₀.₅Zr₀.₅O₂ in hafnia's polar orthorhombic form, with Hf and Zr in alternate (001) planes", "formula": "HfZrO4", "space_group": "Pc", "defect": "C on a site of O next to C on a site of O", "symbol": "C_O–C_O", "level": "(+1/0)", "lies_on": "site 3 of O's 4 kinds (2 Hf and 2 Zr at a mean 2.19 Å in the crystal) and site 4 of O's 4 kinds (2 Hf and 2 Zr at a mean 2.19 Å in the crystal)", "series": ["Capture at the levels of C_O–C_O in Hf₀.₅Zr₀.₅O₂ in hafnia's polar orthorhombic form, with Hf and Zr in alternate (001) planes", "Capture at the (+1/0) level of C_O in Hf₀.₅Zr₀.₅O₂ in hafnia's polar orthorhombic form, with Hf and Zr in alternate (001) planes, alone and with a neighbouring defect"], "method": "Every value is calculated by DFT, and not measured, in our plane-wave PAW DFT code. Each is under its method's name: the screened hybrid HSE06; DD-r²SCAN, which is r²SCAN with a share of 1/ε∞ = 0.205 of unscreened exact exchange; the middle-range hybrid HISS; or plain r²SCAN, whose gap is too narrow. The cell has 144 sites, on r²SCAN's lattice, with one mean-value k-point and smooth cutoffs centred on 510 eV (HSE06 and HISS) and 540 eV (DD-r²SCAN and r²SCAN). Each charge's start came from a search of many sites, shapes and spins in r²SCAN and HSE06, on an earlier build. HSE06 relaxed those starts. To find two states that a downhill path joins, one charge's structure is then given the other charge and relaxed. Each method relaxed both states at those spins, and followed each along the line through the minima, with closed shells kept unpolarised. Lower electronic states were searched for at both minima's structures, and not at the other points. The points take a looser SCF tolerance than the default, which moved a test's energy by under 0.2 meV. Where the carrier leaves its orbital on the defect, the difference of the two curves is extended as a straight line. Levels have Kumagai and Oba's correction (Phys. Rev. B 89, 195205), and count from that method's own band edges. The ions beyond the cell are added, as a second vibration that a point charge displaces, to the relaxation energies, Huang–Rhys factors, light, barriers and cross-sections. Cross-sections follow Alkauskas, Yan and Van de Walle (Phys. Rev. B 90, 075202), on each method's anharmonic curves. All take HSE06's electron–phonon coupling with the bands within 26 meV of the edge, uncorrected for the cell's charge, and a point charge's Sommerfeld factor at HSE06's harmonic mean mass. That analysis is by our own code. There is no spin–orbit coupling, dispersion term, vibrational entropy or narrowing of the gap by vibrations.", "lab_check": {"result": "This kind missed most of the marks that were set before it was compared with measurements. Only its levels passed. The figures are HSE06's, mostly for Si, Ge and GaN, and no gate oxide or silicon nitride was checked.", "levels": "Passed in HSE06 and DD-r²SCAN, and missed in the other two. 55 of 57 were found, and missed by 0.13 eV on average (10% of the gap), and by up to 0.67. DD-r²SCAN's missed by 0.13, HISS's by 0.18 and r²SCAN's by 0.28. Differences within a host missed by 0.14 eV, which is 90% of their mean size, though those over 0.2 eV had the right sign in 93% of pairs. The only three in oxides (Ga₂O₃ and ZnO) were all about 0.4 eV too shallow (34 to 71% of their depth). HSE06's gaps of GaN and AlN are 8% too narrow, and the other hybrids' 5 to 16% too wide. Oxides' gaps may be further off.", "relaxation_energies": "Missed. 20 were too large by 0.17 eV on average (53% of the measured mean), as an offset and not a factor, and the other hybrids' were larger still. In GaN about 0.07 eV of that comes from how the measured ones are defined. Changes within a host were good to 28%, and those over 0.1 eV had the right sign in 96% of pairs. Ten phonon energies were 37% too low, largely as they leave out the ions beyond the cell.", "light": "Missed. All 16 energies were too low, by 0.45 eV on average (17%; DD-r²SCAN's missed by 12% and HISS's by 11%) and by up to 1.3 in ZnO, though changes over 0.2 eV within a host all had the right sign. Ten widths in GaN were within 11% on average, but their order was unreliable.", "cross_sections": "Missed badly. 30 of 44 got a value. The 16 that release under three times their relaxation energy were off by a median factor of 10, and by up to 10⁵. The other 14 were off by a median factor of about 6,000, and by up to 10¹⁰ or more, nearly all too low, as were all 7 at attractive centres.", "barriers": "Missed. The cross-sections' own had a value for only 11, which missed by 0.02 eV on average, or as much as their size. Of the 16 classical barriers on the curves, 8 were under 0.1 eV, and the rest were 0.12 to 2.3 eV. So a high barrier or a small cross-section here doesn't show that the real capture is slow."}, "known_error": "A random sample, of 69 levels of 25 defects, was repeated in HSE06 in a cell about twice as large, at one k-point. In gaps over 2 eV the levels moved by 0.3% of the gap on average, the relaxation energies by 1.5% of their mean and the barriers by 5% of theirs. In narrower gaps those were 1.3%, 7% and 27%, the last mostly in a few cases. Cross-sections typically moved under twofold, but at worst by over 10⁵ (in Ge). By the later, fuller set of those repeats, about one in nine distances between the minima, and one in seven Huang–Rhys factors, moved by 10% or more. Searching 26 crossings in all coordinates changed their barriers by about 20% of their mean, and lowered 5 by over 0.1 eV. In a small cell, VASP's HSE06 repeated 172 sums of the two relaxation energies to 0.3% of their mean in the wider gaps, and to 0.5% in the narrower. In one more it ended in another electronic state, and was 55% higher. A barrier that rests on an extended curve is rough. Searching 61 defects again, with three times the random moves, found a lower state at 7 of their 183 stable charges (4%).", "definitions": "Q is the mass-weighted distance along the straight line from the higher charge's minimum (x = 0) to the lower's (x = 1). A charge's relaxation energy is its energy at the other's structure above its own minimum. Its phonon energy is from the cell's curvature along Q about that minimum, and its Huang–Rhys factor counts the phonons in its relaxation. A barrier on the curves is the least classical energy at which the two states meet, with the carrier at its band's edge. Tunnelling or a crossing off the line can make a real activation energy far lower, and a repulsive centre's field adds to it. Marcus's is (released − λ)²/4λ, for the mean relaxation energy λ, where the two are within twofold. A capture is inverted if it releases more than the final charge's relaxation energy. Light's energies are vertical ones, between the level and that band's edge. They're given where they lie in the gap and both charges keep the carrier on the defect, and don't show that it glows. A width is at half height, for a Gaussian. It takes one vibration along the line for all those in the cell, and so is narrower than they would give wherever soft and stiff ones both take part. A cross-section is for direct capture by many phonons alone, into one final structure, and is the coefficient over √(3kT/m), with the density-of-states mass. It leaves out capture through excited or hydrogen-like states, other vibrations, Auger capture and light, so a real one can be far larger. The carrier is taken to be in its band, though many oxides trap holes by themselves. A host's atom between the sites, with an empty site beside it, has sometimes just swung aside by about 1 Å, with its bonds whole. A small v is a vacancy.", "notes_with_values_in_HSE06_unless_they_name_another_method": ["In this host HSE06 traps a hole with no defect, about 0.35 eV from its band's edge. So a defect binds one only by as much as its level is deeper than that.", "Some of these results are doubtful; see the notes after them."], "band_gap_eV": {"HSE06": 5.62, "DD-r²SCAN": 6.33, "HISS": 6.49, "r²SCAN": 4.47}, "level_above_valence_band_eV": {"HSE06": 3.36, "DD-r²SCAN": 3.78, "HISS": 4.03, "r²SCAN": 2.61}, "distance_between_the_minima_u½Å": {"HSE06": 2.24, "DD-r²SCAN": 2.21, "HISS": 2.24, "r²SCAN": 2.17}, "longest_move_of_an_atom_Å": {"HSE06": 0.13, "DD-r²SCAN": 0.13, "HISS": 0.13, "r²SCAN": 0.12}, "part_of_each_relaxation_energy_from_ions_beyond_the_cell_eV": 0.29, "states": [{"charge": 1, "net_spin_μB": 1, "structure_in_HSE06": "One C lies 0.81 Å from a 4-fold site of O, with 1 C at 1.30 Å, 2 Zr at 2.27 to 2.32 Å, 2 Hf at 2.52 to 2.89 Å and 5 O at 2.64 to 2.87 Å. One C lies 0.50 Å from a 4-fold site of O, with 1 C at 1.30 Å, 2 Zr at 2.24 to 2.28 Å, 2 Hf at 2.43 to 2.62 Å and 5 O at 2.71 to 2.89 Å. Those two atoms are 1.30 Å apart. Of the host's other atoms, these have drawn together: Zr–O from 3.23 to 2.43 Å.", "relaxation_energy_eV": {"HSE06": 0.98, "DD-r²SCAN": 1.0, "HISS": 1.06, "r²SCAN": 0.91}, "phonon_energy_meV": {"HSE06": 34, "DD-r²SCAN": 35, "HISS": 36, "r²SCAN": 33}, "Huang_Rhys_factor": {"HSE06": 24.0, "DD-r²SCAN": 24.0, "HISS": 25.0, "r²SCAN": 22.0}}, {"charge": 0, "net_spin_μB": 0, "structure_in_HSE06": "One C lies 0.75 Å from a 4-fold site of O, with 1 C at 1.36 Å, 2 Zr at 2.19 to 2.21 Å, 2 Hf at 2.47 to 2.82 Å and 3 O at 2.66 to 2.80 Å. One C lies 0.49 Å from a 4-fold site of O, with 1 C at 1.36 Å, 2 Zr at 2.17 to 2.20 Å, 2 Hf at 2.33 to 2.61 Å and 3 O at 2.72 to 2.81 Å. Those two atoms are 1.36 Å apart. Of the host's other atoms, these have drawn together: Zr–O from 3.23 to 2.67 Å.", "relaxation_energy_eV": {"HSE06": 0.94, "DD-r²SCAN": 0.96, "HISS": 1.02, "r²SCAN": 0.87}, "phonon_energy_meV": {"HSE06": 34, "DD-r²SCAN": 35, "HISS": 36, "r²SCAN": 33}, "Huang_Rhys_factor": {"HSE06": 23.0, "DD-r²SCAN": 23.0, "HISS": 24.0, "r²SCAN": 21.0}}], "electron_capture": {"reaction": "C_O–C_O(+1) + e⁻ → C_O–C_O(0)", "centre": "attractive", "energy_released_eV": {"HSE06": 2.26, "DD-r²SCAN": 2.55, "HISS": 2.47, "r²SCAN": 1.85}, "Marcus's_barrier_eV": {"HSE06": 0.44, "DD-r²SCAN": 0.62, "HISS": 0.49, "r²SCAN": 0.26}, "emitted_light_eV": {"HSE06": 1.32, "DD-r²SCAN": 1.58, "HISS": 1.45, "r²SCAN": 0.99}, "its_width_at_0_K_eV": {"HSE06": 0.49, "DD-r²SCAN": 0.5, "HISS": 0.51, "r²SCAN": 0.48}, "absorbed_light_that_frees_the_carrier_eV": {"HSE06": 3.24, "DD-r²SCAN": 3.55, "HISS": 3.53, "r²SCAN": 2.76}, "doubts_on_the_cross_section": "The coupling along the line is very weak, as it is where symmetry forbids it, so other vibrations, or a band just past the edge, may carry the capture. An attractive centre often captures much faster through its hydrogen-like states.", "direct_multiphonon_cross_section_at_300_K_cm²": {"HSE06": 1.5e-20, "DD-r²SCAN": 2.5e-22, "HISS": 3.6e-21, "r²SCAN": 8.1e-19}, "its_range_among_the_hybrids_in_decades": 1.8, "in_HSE06": {"coupling_eV_per_u½Å": 0.0024, "coupling_taken_at": "C_O–C_O(0)", "Sommerfeld_factor_at_300_K": 9.2, "coefficient_at_300_K_cm³_per_s": 1.3e-13, "cross_section_cm²": {"150 K": 5.6e-21, "450 K": 5.7e-20}, "its_activation_energy_near_300_K_eV": 0.07}}, "hole_capture": {"reaction": "C_O–C_O(0) + h⁺ → C_O–C_O(+1)", "centre": "neutral", "energy_released_eV": {"HSE06": 3.36, "DD-r²SCAN": 3.78, "HISS": 4.03, "r²SCAN": 2.61}, "Marcus's_barrier_eV": {"HSE06": 1.49, "DD-r²SCAN": 1.99, "HISS": 2.14, "r²SCAN": 0.84}, "emitted_light_eV": {"HSE06": 2.38, "DD-r²SCAN": 2.78, "HISS": 2.96, "r²SCAN": 1.71}, "its_width_at_0_K_eV": {"HSE06": 0.51, "DD-r²SCAN": 0.52, "HISS": 0.54, "r²SCAN": 0.5}, "absorbed_light_that_frees_the_carrier_eV": {"HSE06": 4.3, "DD-r²SCAN": 4.75, "HISS": 5.04, "r²SCAN": 3.48}, "doubts_on_the_cross_section": "In HSE06 the capture releases over three times its relaxation energy, where one vibration gives far too little, and other routes usually take over.", "direct_multiphonon_cross_section_at_300_K_cm²": {"HSE06": "under 1e-24", "DD-r²SCAN": "under 1e-24", "HISS": "under 1e-24", "r²SCAN": 1.1e-23}, "in_HSE06": {"coupling_eV_per_u½Å": 0.0033, "coupling_taken_at": "C_O–C_O(+1)", "Sommerfeld_factor_at_300_K": 1.0}}, "agreement_between_methods": {"the_level_lies": {"in the gap's upper half": "HSE06, DD-r²SCAN, HISS and r²SCAN"}, "the_lower_barrier_on_the_curves_is": {"the electron's": "HSE06, DD-r²SCAN, HISS and r²SCAN"}, "the_electron's_capture_is": {"inverted": "HSE06, DD-r²SCAN, HISS and r²SCAN"}, "the_hole's_capture_is": {"inverted": "HSE06, DD-r²SCAN, HISS and r²SCAN"}, "range_of_λ_among_the_hybrids_as_percent_of_its_mean": 8}, "atoms_in_HSE06": {"orbital_that_takes_the_carrier": "By Löwdin's projections at x = 0.5 and one k-point, which can make like atoms differ, it has 22% on C2 (mostly p), 18% on Zr1 (mostly d), 18% on C1 (mostly p) and 16% on Zr2 (mostly d), and 2% on the half of the atoms that is furthest from the defect.", "bonds_and_near_distances_that_change_most_Å_from_+1_to_0": ["Zr2–O6 2.429 → 2.666", "Hf1–C2 2.428 → 2.326", "Zr2–C1 2.316 → 2.215", "Zr1–C1 2.270 → 2.188", "Zr2–C2 2.283 → 2.201", "Zr1–C2 2.245 → 2.170"], "columns": "atom | place at x = 0, in Å from the defect's middle | move to x = 1, in Å | moments at x = 0 and 1, in μB | Bader charges likewise", "nearest_atoms": ["C1 | 0.12 0.08 -0.64 | -0.04 -0.01 -0.05 | 0.19 0.00 | -0.83 -1.00", "C2 | -0.12 -0.08 0.64 | -0.04 -0.01 0.01 | 0.22 0.00 | -0.94 -1.13", "Zr1 | -1.82 1.16 -0.14 | 0.05 -0.04 -0.01 | 0.18 0.00 | 2.57 2.50", "Zr2 | 1.40 -1.70 0.10 | -0.06 0.11 -0.05 | 0.15 0.00 | 2.60 2.52", "Hf1 | -1.26 -1.37 2.34 | 0.04 0.03 -0.05 | 0.02 0.00 | 2.76 2.73", "Hf2 | 1.42 0.94 -2.61 | -0.02 -0.02 0.03 | 0.02 0.00 | 2.75 2.74", "Hf3 | 1.46 1.03 2.41 | -0.01 -0.02 -0.03 | 0.01 0.00 | 2.75 2.75", "O1 | 1.94 1.98 -0.87 | -0.01 -0.01 0.02 | 0.00 0.00 | -1.35 -1.35", "O2 | -0.60 -2.47 -0.91 | -0.04 -0.01 -0.01 | 0.01 0.00 | -1.36 -1.36", "O3 | 0.47 -2.46 1.77 | 0.02 -0.02 -0.01 | 0.03 0.00 | -1.36 -1.37", "O4 | 2.53 -0.36 1.20 | 0.02 -0.01 0.00 | 0.01 0.00 | -1.38 -1.38", "O5 | 2.71 -0.41 -1.39 | 0.03 0.01 0.00 | 0.02 0.00 | -1.39 -1.39", "O6 | 2.99 -2.94 1.46 | 0.06 -0.06 0.08 | 0.00 0.00 | -1.40 -1.40"]}, "curves_in_HSE06": {"columns": "x | Q in u½Å | the cell's energy in eV above its own minimum, of C_O–C_O(+1) | of C_O–C_O(0). Brackets mark a point that the curve leaves out, as one charge's electrons are changing their state there or before it, and a dash one that wasn't obtained.", "points": ["-1.88 | -4.21 | 2.603 | (4.780)", "-1.40 | -3.12 | 1.409 | (3.509)", "-0.92 | -2.06 | 0.605 | 2.330", "-0.45 | -1.00 | 0.141 | 1.353", "0.00 | 0.00 | 0.000 | 0.657", "0.25 | 0.56 | 0.044 | 0.374", "0.50 | 1.12 | 0.174 | 0.168", "0.75 | 1.68 | 0.391 | 0.042", "1.00 | 2.24 | 0.696 | 0.000", "1.46 | 3.25 | 1.475 | 0.145", "1.92 | 4.30 | 2.579 | 0.608", "2.39 | 5.34 | 3.991 | 1.408", "2.87 | 6.41 | 5.746 | 2.608"]}, "host_crystal": {"primitive_cell_Å": ["0.0000 5.0511 0.0000", "-0.0077 0.0000 5.0781", "5.2654 0.0000 -0.0080"], "supercell_matrix": [[-2, 1, -1], [1, -2, -1], [-1, -2, 1]], "nearest_image_Å": 12.5, "means_over_directions_in_r²SCAN": {"optical_permittivity": 4.88, "static_permittivity": 23.6, "mean_longitudinal_optical_phonon_meV": 83}, "masses_of_one_band_and_valley_in_HSE06": {"electron": {"density_of_states": 1.8, "harmonic_mean": 1.8}, "hole": {"density_of_states": 2.5, "harmonic_mean": 1.7}}}, "notes_on_the_results": {"notes_with_values_in_HSE06_unless_they_name_another_method": ["C_O–C_O(+1) is never the lowest charge (a negative U), by at least 0.02 eV: +2 and 0 are equal at 3.38 eV from the valence band's edge, though their lowest states and its own aren't all on one kind of site."]}, "run_times": ["HSE06 relaxation and search for lower electronic states in our DFT code, 3 runs (144 atoms): 29 to 31 s each on one H100.", "HSE06 in our DFT code: both charges' relaxations, the points of both curves, and the searches for lower electronic states (144 atoms): 248 s on one H100.", "HSE06 relaxation of the perfect supercell, and band edges in the primitive cell, in our DFT code (144 atoms): 24 s on one H200.", "HSE06 electron–phonon couplings with the band edges in our DFT code (144 atoms): 148 s on one H100.", "DD-r²SCAN in our DFT code: both charges' relaxations, the points of both curves, and the searches for lower electronic states (144 atoms): 279 s on one H100.", "DD-r²SCAN relaxation of the perfect supercell, and band edges in the primitive cell, in our DFT code (144 atoms): 24 s on one H200.", "HISS in our DFT code: both charges' relaxations, the points of both curves, and the searches for lower electronic states (144 atoms): 277 s on one H100.", "HISS relaxation of the perfect supercell, and band edges in the primitive cell, in our DFT code (144 atoms): 34 s on one H200.", "r²SCAN in our DFT code: both charges' relaxations, the points of both curves, and the searches for lower electronic states (144 atoms): 1,384 s on 32 vCPUs (AMD EPYC 9755).", "r²SCAN relaxation of the perfect supercell, and band edges in the primitive cell, in our DFT code (144 atoms): 17 s on 32 vCPUs (AMD EPYC)."]}